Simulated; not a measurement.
{"formula": "BaBiO3", "space_group": "Pm-3m", "property": "phonon-limited electrical resistivity", "method": {"name": "An attempt at harmonic phonons and their coupling to the electrons by linear response in PBEsol, with spin–orbit coupling", "program": "dft", "known_error": "In our tests on 16 heavy metals it gave 0.6 to 1.3 times the measured resistivities, and typically 0.85 times."}, "notes": ["The second relaxation has no spin–orbit coupling.", "It's in PBEsol since we don't run r²SCAN's linear response with spin–orbit coupling."], "caution": "The crystal's structure or ground state is in some doubt; see the notes after the results.", "structure": {"cell": {"a": 4.369}, "sites": [["Ba", "1a", 0, 0, 0], ["Bi", "1b", 0.5, 0.5, 0.5], ["O", "3c", 0, 0.5, 0.5]], "relaxed_in": "r²SCAN", "starting_structure": "a calculated one from the Materials Project"}, "values": {"resistivity_300K_microohm_cm": null}, "ground_state": {"method": "r²SCAN", "program": "dft", "energy_above_hull_meV_per_atom": 27, "magnetic_order": "none"}, "notes_on_the_results": {"notes": ["No value is given. In PBEsol it has an imaginary harmonic phonon, of 12.1i meV at q = (0.33, 0.33, 0.33) in the reciprocal axes of the cell that is given. The crystal may distort, or be held by its atoms' own motion, or the functional may be wrong. In that phonon, O has 100% of the atoms' mean square displacement. Of the mean square motion between O and its nearest neighbours (Bi), nearly all is across the bonds. For the linear response, the crystal was first relaxed again in PBEsol, where its volume is 1.0% smaller.", "The remaining notes are on the crystal's structure and ground state.", "The crystal lies 27 meV per atom above another structure of this formula, a measured one (COD 2100570) in space group C2/m.", "By the formula's charges, its Bi has a partly filled s shell, so in the real crystal those ions may split into two valences and open a gap. In our tests BaBiO₃, SrBiO₃ and BiO₂ were metals with one Bi site, but had gaps in lower forms with two."]}, "run_times": {"this_property": ["PBEsol single point, 2 runs (5 atoms): 5 s (108 k-points) and 7 s (1,024 k-points) on 4 vCPUs (AMD EPYC).", "PBEsol relaxation (5 atoms, 500 k-points, 4 steps): 6 s on 4 vCPUs (AMD EPYC).", "PBEsol+SOC DFPT electron–phonon coupling with its ground state, Boltzmann resistivity and Eliashberg equations, stopped early after an imaginary phonon (5 atoms, 9×9×9 k-mesh, 3×3×3 q-mesh): 2.1 min on 60 vCPUs (Intel Xeon).", "Together these used 2.2 vCPU-hours."]}}